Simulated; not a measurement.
{"series": "Monolayers with Ru on the site of a cation beside O on the site of an anion", "what_changes": "the host", "about": "These values are gathered from the members' own records, and the series may have further members that aren't given here. A pair of members is compared in the methods that have both. The methods disagree on it if two put it in opposite orders, each by more than any stated margin, and it's otherwise too close to tell if one is within that margin. Signs are counted likewise. A percentage is null where the mean size is within the margin. Agreement between methods doesn't show that they're right.", "quantities": [{"quantity": "the neutral defect's formation energy, with every element from its own phase, in eV", "methods_and_checks": ["Plane-wave DFT, of single defects or pairs in free-standing monolayers, in cells of 72 to 252 sites at Γ, with no spin–orbit coupling. Each charge's lowest shape and spin was searched for, and charged cells are corrected to a lone defect. HSE06, r²SCAN+rVV10 and rev-vdW-DF2 are relaxed on their own lattices. The screened hybrid, whose exact exchange follows the sheet's screening, is a single point on HSE06's structure. X_Y is X on a site of Y, v a vacancy, ad an adatom and i an interstitial. The levels missed their lab check, by about 15% of the gap against 12 that were measured on substrates, and ordered those no better than chance. HSE06's type of doping was right in 24 of 26 cases. No formation energy was checked against a measurement."], "members": [{"member": "Ru_Mo–O_S in MoS₂", "note": "Its reservoir is a metal that HSE06 suits poorly. At the charge 0, r²SCAN+rVV10 has another shape or spin than HSE06, and rev-vdW-DF2 starts from that.", "HSE06": 1.99, "r²SCAN+rVV10": 1.79, "rev-vdW-DF2": 1.7}, {"member": "Ru_W–O_Se in WSe₂", "note": "Its reservoir is a metal that HSE06 suits poorly. At the charge 0, r²SCAN+rVV10 has another shape or spin than HSE06, and rev-vdW-DF2 starts from that.", "HSE06": 0.65, "r²SCAN+rVV10": 0.41, "rev-vdW-DF2": 0.32}, {"member": "Ru_Mo–O_Se in MoSe₂", "note": "Its reservoir is a metal that HSE06 suits poorly.", "HSE06": 1.12, "r²SCAN+rVV10": 0.97, "rev-vdW-DF2": 0.82}, {"member": "Ru_Mo–O_Te in MoTe₂", "note": "Its reservoir is a metal that HSE06 suits poorly.", "HSE06": -0.34, "r²SCAN+rVV10": -0.49, "rev-vdW-DF2": -0.58}, {"member": "Ru_Pt–O_Se in PtSe₂", "note": "Its reservoir is a metal that HSE06 suits poorly.", "HSE06": 1.27, "r²SCAN+rVV10": 0.94, "rev-vdW-DF2": 1.05}], "agreement": {"margin": 0.1, "all methods": {"on_each_member's_sign": {"agree": 5, "disagree": 0}, "on_each_pair's_order": {"agree": 9, "disagree": 0, "too_close_to_tell": 1}}, "r²SCAN+rVV10 against HSE06": {"on_each_member's_sign": {"agree": 5, "disagree": 0}, "on_each_pair's_order": {"agree": 9, "disagree": 0, "too_close_to_tell": 1}, "mean_difference": -0.214, "mean_absolute_difference_as_percent_of_the_mean_size": 19.9, "mean_absolute_difference_in_changes_between_members_as_percent_of_their_mean_size": 8.5}, "rev-vdW-DF2 against HSE06": {"on_each_member's_sign": {"agree": 5, "disagree": 0}, "on_each_pair's_order": {"agree": 10, "disagree": 0}, "mean_difference": -0.276, "mean_absolute_difference_as_percent_of_the_mean_size": 25.7, "mean_absolute_difference_in_changes_between_members_as_percent_of_their_mean_size": 5.3}}}, {"quantity": "the (+1/0) level, in eV above the middle of each method's own gap", "methods_and_checks": ["Plane-wave DFT, of single defects or pairs in free-standing monolayers, in cells of 72 to 252 sites at Γ, with no spin–orbit coupling. Each charge's lowest shape and spin was searched for, and charged cells are corrected to a lone defect. HSE06, r²SCAN+rVV10 and rev-vdW-DF2 are relaxed on their own lattices. The screened hybrid, whose exact exchange follows the sheet's screening, is a single point on HSE06's structure. X_Y is X on a site of Y, v a vacancy, ad an adatom and i an interstitial. The levels missed their lab check, by about 15% of the gap against 12 that were measured on substrates, and ordered those no better than chance. HSE06's type of doping was right in 24 of 26 cases. No formation energy was checked against a measurement."], "members": [{"member": "Ru_Mo–O_S in MoS₂", "note": "HSE06's gap is 2.22 eV. At the charge 0, r²SCAN+rVV10 has another shape or spin than HSE06, and rev-vdW-DF2 starts from that.", "HSE06": -0.3, "screened hybrid": -0.2, "r²SCAN+rVV10": -0.28, "rev-vdW-DF2": -0.34}, {"member": "Ru_W–O_Se in WSe₂", "note": "HSE06's gap is 2.08 eV. At the charge 0, r²SCAN+rVV10 has another shape or spin than HSE06, and rev-vdW-DF2 starts from that.", "HSE06": -0.54, "screened hybrid": -0.46, "r²SCAN+rVV10": -0.46, "rev-vdW-DF2": -0.52}, {"member": "Ru_Mo–O_Se in MoSe₂", "note": "HSE06's gap is 1.98 eV.", "HSE06": -0.39, "screened hybrid": -0.29, "r²SCAN+rVV10": -0.29, "rev-vdW-DF2": -0.35}, {"member": "Ru_Mo–O_Te in MoTe₂", "note": "HSE06's gap is 1.57 eV.", "HSE06": -0.42, "screened hybrid": -0.33, "r²SCAN+rVV10": -0.34, "rev-vdW-DF2": -0.38}, {"member": "Ru_Pt–O_Se in PtSe₂", "note": "HSE06's gap is 1.98 eV. At the charge +1, r²SCAN+rVV10 has another shape or spin than HSE06, and rev-vdW-DF2 starts from that.", "HSE06": -1.12, "screened hybrid": -1.02, "r²SCAN+rVV10": -0.92, "rev-vdW-DF2": -0.8}], "agreement": {"margin": 0.1, "all methods": {"on_each_member's_sign": {"agree": 5, "disagree": 0}, "on_each_pair's_order": {"agree": 7, "disagree": 0, "too_close_to_tell": 3}}, "screened hybrid against HSE06": {"on_each_member's_sign": {"agree": 5, "disagree": 0}, "on_each_pair's_order": {"agree": 8, "disagree": 0, "too_close_to_tell": 2}, "mean_difference": 0.094, "mean_absolute_difference_as_percent_of_the_mean_size": 17.0, "mean_absolute_difference_in_changes_between_members_as_percent_of_their_mean_size": 2.8}, "r²SCAN+rVV10 against HSE06": {"on_each_member's_sign": {"agree": 5, "disagree": 0}, "on_each_pair's_order": {"agree": 7, "disagree": 0, "too_close_to_tell": 3}, "mean_difference": 0.096, "mean_absolute_difference_as_percent_of_the_mean_size": 17.3, "mean_absolute_difference_in_changes_between_members_as_percent_of_their_mean_size": 21.2}, "rev-vdW-DF2 against HSE06": {"on_each_member's_sign": {"agree": 5, "disagree": 0}, "on_each_pair's_order": {"agree": 7, "disagree": 0, "too_close_to_tell": 3}, "mean_difference": 0.076, "mean_absolute_difference_as_percent_of_the_mean_size": 16.6, "mean_absolute_difference_in_changes_between_members_as_percent_of_their_mean_size": 41.3}}}, {"quantity": "the (0/-1) level, in eV above the middle of each method's own gap", "methods_and_checks": ["Plane-wave DFT, of single defects or pairs in free-standing monolayers, in cells of 72 to 252 sites at Γ, with no spin–orbit coupling. Each charge's lowest shape and spin was searched for, and charged cells are corrected to a lone defect. HSE06, r²SCAN+rVV10 and rev-vdW-DF2 are relaxed on their own lattices. The screened hybrid, whose exact exchange follows the sheet's screening, is a single point on HSE06's structure. X_Y is X on a site of Y, v a vacancy, ad an adatom and i an interstitial. The levels missed their lab check, by about 15% of the gap against 12 that were measured on substrates, and ordered those no better than chance. HSE06's type of doping was right in 24 of 26 cases. No formation energy was checked against a measurement."], "members": [{"member": "Ru_Mo–O_S in MoS₂", "note": "HSE06's gap is 2.22 eV. At the charge 0, r²SCAN+rVV10 has another shape or spin than HSE06, and rev-vdW-DF2 starts from that.", "HSE06": 0.85, "screened hybrid": 0.83, "r²SCAN+rVV10": 0.83, "rev-vdW-DF2": 0.86}, {"member": "Ru_W–O_Se in WSe₂", "note": "HSE06's gap is 2.08 eV. At the charge 0, r²SCAN+rVV10 has another shape or spin than HSE06, and rev-vdW-DF2 starts from that.", "HSE06": 0.62, "screened hybrid": 0.61, "r²SCAN+rVV10": 0.62, "rev-vdW-DF2": 0.64}, {"member": "Ru_Mo–O_Se in MoSe₂", "note": "HSE06's gap is 1.98 eV.", "HSE06": 0.75, "screened hybrid": 0.79, "r²SCAN+rVV10": 0.77, "rev-vdW-DF2": 0.78}, {"member": "Ru_Mo–O_Te in MoTe₂", "note": "HSE06's gap is 1.57 eV.", "HSE06": 0.37, "screened hybrid": 0.48, "r²SCAN+rVV10": 0.47, "rev-vdW-DF2": 0.56}, {"member": "Ru_Pt–O_Se in PtSe₂", "note": "HSE06's gap is 1.98 eV.", "HSE06": 0.33, "screened hybrid": 0.46, "r²SCAN+rVV10": 0.44, "rev-vdW-DF2": 0.39}], "agreement": {"margin": 0.1, "all methods": {"on_each_member's_sign": {"agree": 5, "disagree": 0}, "on_each_pair's_order": {"agree": 7, "disagree": 0, "too_close_to_tell": 3}}, "screened hybrid against HSE06": {"on_each_member's_sign": {"agree": 5, "disagree": 0}, "on_each_pair's_order": {"agree": 8, "disagree": 0, "too_close_to_tell": 2}, "mean_difference": 0.05, "mean_absolute_difference_as_percent_of_the_mean_size": 10.6, "mean_absolute_difference_in_changes_between_members_as_percent_of_their_mean_size": 29.6}, "r²SCAN+rVV10 against HSE06": {"on_each_member's_sign": {"agree": 5, "disagree": 0}, "on_each_pair's_order": {"agree": 8, "disagree": 0, "too_close_to_tell": 2}, "mean_difference": 0.042, "mean_absolute_difference_as_percent_of_the_mean_size": 8.6, "mean_absolute_difference_in_changes_between_members_as_percent_of_their_mean_size": 25.4}, "rev-vdW-DF2 against HSE06": {"on_each_member's_sign": {"agree": 5, "disagree": 0}, "on_each_pair's_order": {"agree": 7, "disagree": 0, "too_close_to_tell": 3}, "mean_difference": 0.062, "mean_absolute_difference_as_percent_of_the_mean_size": 10.6, "mean_absolute_difference_in_changes_between_members_as_percent_of_their_mean_size": 28.2}}}]}